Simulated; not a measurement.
{"formula": "CsRb4I5", "space_group": "R-3m", "property": "refractive index and optical absorption", "method": {"name": "r²SCAN+rVV10 by independent particles, moved to HSE06's gap, without excitons, local fields, phonons or spin–orbit coupling", "program": "dft", "known_error": "In our tests on 54 crystals with direct gaps over 1.2 eV, it missed the refractive index measured below the gap by 3% on average, while Abbe numbers were about a quarter too high, and absorption near the edge was often only half the measured."}, "notes": ["The onsets rest on HSE06's gap, which is too narrow in such halides, and leave out excitons, which lower a real edge and so take back part of that error. In our tests on five, that gap lay from 1.5 eV under the measured edge of absorption to 0.3 above it.", "The remaining notes are on the crystal's structure and ground state.", "The gap of a halide in r²SCAN+rVV10 is typically 25 to 35% too narrow, by our tests.", "With spin–orbit coupling a gap in r²SCAN+rVV10 is usually too narrow, so it needn't be nearer the real one than the gap without."], "caution": "Some of these results are doubtful; see the notes after them.", "structure": {"cell": {"a": 5.209, "c": 64.032}, "sites": [["Cs", "3a", 0, 0, 0], ["Rb", "6c", 0, 0, 0.1992], ["Rb", "6c", 0, 0, 0.4024], ["I", "3b", 0, 0, 0.5], ["I", "6c", 0, 0, 0.1016], ["I", "6c", 0, 0, 0.2968]], "relaxed_in": "r²SCAN+rVV10", "starting_structure": "a calculated one from the Alexandria database"}, "values": {"refractive_index_at_long_wavelengths": 1.7, "electronic_permittivity": 2.89, "refractive_index_at_589_nm": 1.74, "refractive_index_at_589_nm_by_polarisation": {"across c": 1.73, "along c": 1.74}, "birefringence_at_long_wavelengths": 0.001, "birefringence_at_589_nm": 0.001, "abbe_number": 27, "onset_of_direct_absorption_at_1_per_μm_eV": 4.94, "onset_above_band_gap_eV": 0.02, "onset_of_direct_absorption_at_10_per_μm_eV": 5.62, "direct_absorption_at_589_nm_per_μm": 0, "efficiency_of_an_ideal_solar_cell_0.5_μm_thick_by_direct_absorption_percent": 0.0}, "ground_state": {"method": "r²SCAN+rVV10", "program": "dft", "energy_above_hull_meV_per_atom": 9, "magnetic_order": "none"}, "notes_on_the_results": {"notes": ["Every transition is moved up by 0.51 eV, which makes the least direct gap 4.92 eV, as in HSE06. That is also its band gap.", "The transition across r²SCAN+rVV10's least direct gap, at Γ, is allowed: its Kane energy 2|p|²/m is 7.56 eV, as a mean over polarisations (7.5 across c and 7.7 along c). That is summed over the 3 transitions within about 0.03 eV of the lowest.", "The polarisations' onsets lie close together: their spread, from where one reaches 1 per μm to where all do, is 0.01 eV.", "Up to 12 eV, the mean ε₂, smoothed by 0.1 eV, has peaks of 4.9 at 7.0 eV and 5.0 at 8.7 eV.", "Spin–orbit coupling, which is left out, narrows the least direct gap by 0.34 eV, and may move the onsets by as much."]}, "run_times": {"this_property": ["HSE06 single point with band energies (10 atoms, 16 k-points, bands at 2 k-points): 39 s on 16 vCPUs (Intel Xeon).", "r²SCAN+rVV10 single point with independent-particle optics (10 atoms, 49 k-points, 147 bands, k·p interpolation between the k-points): 1.9 min on 4 vCPUs (Intel Xeon).", "r²SCAN+rVV10 single point with independent-particle optics (10 atoms, 49 k-points, 1 k-point for the optics, 36 empty bands): 58 s on 4 vCPUs (Intel Xeon).", "Together these used 22 vCPU-minutes."]}}